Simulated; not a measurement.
{"formula": "YbMnGe", "space_group": "Pnma", "property": "relaxed structure and formation energy", "method": {"name": "r²SCAN", "program": "dft", "known_error": "On magnetic metals in our tests, it missed measured formation enthalpies by 0.08 eV per atom and volumes by 2% on average. Its competing phases and elements may have used any of our builds. Put on one zero, their energies agreed within 0.13 meV per atom in nine of ten, but about one magnetic run in fifty ended in another state."}, "notes": ["A learned potential took the relaxation's first steps, and DFT finished it. No distortion of lower symmetry was looked for, except any that an order of spins or orbitals brings, so the crystal may be unstable against one.", "The hull is built from a list of measured and predicted phases of these elements, in the same method. Most of those were relaxed by a learned potential and then loosely by DFT, which in a few left the potential's cell as it was.", "In our tests the cohesive energies of 22 transition metals missed by 0.4 eV per atom on average, and a compound carries its elements' errors in proportion.", "The states at the Fermi level are averaged over about 0.1 eV.", "The formation energy is relative to fcc Yb, antiferromagnetic δ-Mn (lower in r²SCAN than its usual form) and diamond Ge.", "r²SCAN binds trivalent Yb too weakly, by about 0.6 eV for each Yb atom beyond its usual error, and divalent YbCl₂ by 0.4, in our tests against measurement. It also puts Yb's filled 4f levels too high, which narrows the gap of a compound of divalent Yb or closes it.", "r²SCAN can give a metal moments that are too large, or that the real one lacks, and can choose the wrong order.", "r²SCAN's large moments on Mn made several metals' volumes over 5% too large in our tests."], "structure": {"cell": {"a": 7.136, "b": 4.249, "c": 7.926}, "sites": [["Yb", "4c", 0.0167, 0.25, 0.1854], ["Mn", "4c", 0.14, 0.25, 0.5632], ["Ge", "4c", 0.2755, 0.25, 0.8871]], "relaxed_in": "r²SCAN", "before_relaxation": {"source": "a measured one from the Crystallography Open Database", "space_group": "Pnma", "cell": {"a": 7.266, "b": 4.296, "c": 8.014}, "sites": [["Yb", "4c", 0.0157, 0.25, 0.1799], ["Mn", "4c", 0.1383, 0.25, 0.5626], ["Ge", "4c", 0.2775, 0.25, 0.8844]]}}, "values": {"formation_energy_eV_per_atom": -0.63, "energy_above_hull_meV_per_atom": 0, "cohesive_energy_eV_per_atom": 3.67, "band_gap_eV": 0.0, "states_at_fermi_level_per_eV_per_atom": 0.61, "unenhanced_sommerfeld_coefficient_mJ_per_K2_per_mol_of_atoms": 1.44, "density_g_per_cm3": 8.31, "volume_Å3_per_atom": 20.03, "magnetic_order": "antiferromagnetic", "kind_of_order_is_decided_in_this_method": true, "net_moment_μB_per_formula_unit": 0.0, "formation_energy_with_spin_orbit_eV_per_atom": -0.64, "band_gap_with_spin_orbit_eV": 0.0, "states_at_fermi_level_with_spin_orbit_per_eV_per_atom": null, "dimensions_of_bonding": 3, "is_polar": false, "nearest_neighbours_Å": {"Mn–Ge": 2.61, "Yb–Ge": 3.0}, "neighbours": {"Yb": "5 Ge (1 at 3.00, 2 at 3.03 and 2 at 3.04 Å), 6 Mn (3 at 3.12, 1 at 3.33 and 2 at 3.38 Å) and 4 Yb (2 at 3.63 and 2 at 3.71 Å)", "Mn": "4 Ge (2 at 2.61, 1 at 2.63 and 1 at 2.74 Å), 2 Mn at 3.08 Å and 6 Yb (3 at 3.12, 1 at 3.33 and 2 at 3.38 Å)", "Ge": "4 Mn (2 at 2.61, 1 at 2.63 and 1 at 2.74 Å) and 5 Yb (1 at 3.00, 2 at 3.03 and 2 at 3.04 Å)"}, "lowest_mixture_of_other_formulas": [{"formula": "Yb5Ge4", "space_group": "Pnma", "share_of_atoms": 0.5, "formation_energy_eV_per_atom": -0.854, "structure_is_from": "the Materials Project"}, {"formula": "YbMn2Ge2", "space_group": "I4/mmm", "share_of_atoms": 0.278, "formation_energy_eV_per_atom": -0.552, "structure_is_from": "the Materials Project"}, {"formula": "Mn", "share_of_atoms": 0.222}], "energy_above_that_mixture_meV_per_atom": -50}, "measured": ["Measured at an unlisted temperature: a = 7.266 Å, b = 4.296 Å and c = 8.014 Å (Fornasini et al., Journal of Alloys and Compounds 335, 120, 2002; COD 1531477). The relaxed volume is 3.9% smaller. In the measured cell, the relaxed fractional coordinates put every atom within 0.05 Å of its measured place.", "Measured: volume 20.85 Å³/atom (diffraction)."], "notes_on_the_results": {"notes": ["The values with spin–orbit coupling rest on a further run, with no atom moved and the spins started along c. All the others leave it out. The states vary steeply with energy near the Fermi level, so their average can be far from the density at that level itself.", "Another structure of this formula, a measured one (COD 1531474) in space group P-62m, lies 17 meV per atom above the crystal.", "The relaxed crystal is itself among the listed phases, one from the Materials Project, and the Materials Project or the COD lists a sample in its space group."]}, "run_times": {"relaxation_and_ground_state": ["r²SCAN single point (12 atoms, 54 k-points, spin-polarised): 19 s on 4 vCPUs (AMD EPYC).", "r²SCAN single point, 17 runs (spin-polarised): from 12 s (12 atoms, 192 k-points, light settings) to 39 s (24 atoms, 96 k-points, light settings) on 16 vCPUs (AMD EPYC), summing to 6.6 min.", "r²SCAN relaxation, 3 runs (12 atoms, 168 k-points, spin-polarised): from 17 s (2 steps) to 40 s (6 steps) on 16 vCPUs (AMD EPYC), summing to 86 s.", "r²SCAN single point with band energies (12 atoms, 400 k-points, bands at 184 k-points, spin-polarised): 65 s on 16 vCPUs (AMD EPYC).", "r²SCAN single point with density of states (12 atoms, 108 k-points, 864-point k-mesh for the density of states, spin-polarised): 42 s on 16 vCPUs (AMD EPYC).", "r²SCAN+SOC single point with density of states (12 atoms, 108 k-points, 864-point k-mesh for the density of states): 2.7 min on 16 vCPUs (AMD EPYC).", "Together these used 3.4 vCPU-hours."]}}